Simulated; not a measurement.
{"formula": "TaWSe4", "space_group": "Pm", "property": "band gap", "method": {"name": "HSE06, without phonons or spin–orbit coupling", "program": "dft", "known_error": "We have no test on such magnets, and in our tests on 44 magnetic insulators of 3d metals HSE06 missed the measured gap by 0.7 eV on average."}, "notes": ["Whether the gap is direct is judged in the zone of the magnetic cell, which is twice as large as the crystal's primitive cell and folds its bands.", "HSE06 with spin–orbit coupling isn't set up here for magnets.", "Spin–orbit coupling, which is left out, may change this gap.", "An atomic sphere holds only a third to three quarters of a 4d or 5d ion's spin.", "The remaining notes are on the crystal's structure and ground state.", "r²SCAN+rVV10 can choose the wrong magnetic order, or give one to a crystal that really has none."], "caution": "Some of these results are doubtful; see the notes after them.", "values": {"band_gap_eV": 0.42, "gap_type": "indirect", "least_direct_gap_eV": 0.68, "band_gap_with_spin_orbit_eV": null, "sizes_of_the_largest_moments_within_atomic_spheres_μB": {"W": 0.28}}, "structure": {"cell": {"a": 5.863, "b": 3.383, "c": 6.744, "beta": 106.97}, "sites": [["Ta", "1a", 0, 0, 0], ["W", "1b", 0.4828, 0.5, 0.9997], ["Se", "1a", 0.5702, 0, 0.7479], ["Se", "1a", 0.739, 0, 0.2515], ["Se", "1b", 0.0718, 0.5, 0.7375], ["Se", "1b", 0.2479, 0.5, 0.2614]], "relaxed_in": "r²SCAN+rVV10", "starting_structure": "a calculated one from the Open Quantum Materials Database"}, "ground_state": {"method": "r²SCAN+rVV10", "program": "dft", "energy_above_hull_meV_per_atom": 12, "band_gap_eV": 0.11, "band_gap_with_spin_orbit_eV": 0.0, "magnetic_order": "antiferromagnetic"}, "notes_on_the_results": {"notes": ["HSE06 can hold up moments and open a false gap in a compound of a 4d or 5d metal that is really a metal, as many ruthenates and molybdates are.", "The remaining notes are on the crystal's structure and ground state.", "The crystal's relaxation began in space group Amm2 with 6 atoms in the primitive cell, and didn't keep that symmetry.", "Another structure of this formula, one from our own calculations in space group Pm too but with its atoms arranged differently, lies 12 meV per atom below the crystal."]}, "run_times": {"this_property": ["HSE06 single point with band energies, 3 runs (12 atoms, 3×3×3 k-mesh, spin-polarised): from 64 s (bands at 11 k-points) to 3.8 min (bands at 14 k-points) on 16 vCPUs, summing to 6.0 min.", "PBEsol+U single point (12 atoms, 16 k-points, spin-polarised): 8 s on 4 vCPUs (AMD EPYC).", "HSE06 single point (12 atoms, 3×3×3 k-mesh, spin-polarised): 39 s on 16 vCPUs (AMD EPYC).", "Together these used 1.8 vCPU-hours."]}}